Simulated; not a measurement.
{"formula": "Pb3(XeF2)11(PF6)6", "space_group": "C2/m", "property": "relaxed structure and formation energy", "method": {"name": "r²SCAN+rVV10", "program": "dft", "known_error": "On layered crystals in our tests, it missed measured formation enthalpies by 0.08 eV per atom and volumes by 1.9% on average; but in 131 F-rich crystals, r²SCAN+rVV10, mostly without a U, made every volume smaller than the measured one, by 6% on average. Its competing phases and elements may have used any of our builds. Put on one zero, their energies agreed within 0.13 meV per atom in nine of ten, but about one magnetic run in fifty ended in another state."}, "notes": ["The values with spin–orbit coupling rest on a further run, with no atom moved. All the others leave it out.", "The hull is built from a list of measured and predicted phases of these elements, in the same method. Most of those were relaxed by a learned potential and then loosely by DFT, which in a few left the potential's cell as it was.", "Without spin–orbit coupling, which lowers free atoms of Tl, Pb, Bi and Po, the cohesive energy is too high.", "A label such as Pb1 counts that element's sites, in the structure's order.", "Our list of phases has no other structure of this formula, so none was compared.", "Without spin–orbit coupling, the gap in r²SCAN+rVV10 of a halide of Tl or Pb is typically about 10% too narrow.", "With spin–orbit coupling a gap in r²SCAN+rVV10 is usually too narrow, so it needn't be nearer the real one than the gap without."], "caution": "Some of these results are doubtful; see the notes after them.", "values": {"formation_energy_eV_per_atom": -1.938, "energy_above_hull_meV_per_atom": 0, "cohesive_energy_eV_per_atom": 2.99, "band_gap_eV": 3.36, "gap_is_direct": true, "least_direct_gap_eV": 3.36, "density_g_per_cm3": 4.4, "volume_Å3_per_atom": 16.22, "magnetic_order": "none", "formation_energy_with_spin_orbit_eV_per_atom": -1.932, "band_gap_with_spin_orbit_eV": 3.19, "least_direct_gap_with_spin_orbit_eV": 3.19, "dimensions_of_bonding": 2, "is_polar": false, "nearest_neighbours_Å": {"P–F": 1.59, "Xe–F": 2.01, "Pb–F": 2.49}, "neighbours": {"Pb1": "8 F (4 at 2.49 and 4 at 2.52 Å) [PbF₈ cube]", "Pb2": "9 F at 2.49 to 2.69 Å", "P1, P2 and P3": "6 F at 1.59 to 1.69 Å", "Xe1, Xe2, Xe3 and Xe4": "2 F at 2.01 to 2.04 Å (179 to 180° apart)", "F1": "1 Xe at 2.01 Å", "F2, F3, F4, F5, F6, F8, F11, F16, F17, F18 and F20": "1 P at 1.59 to 1.62 Å", "F7, F9 and F10": "1 P at 1.66 to 1.69 Å and 1 Pb at 2.53 to 2.69 Å (P–F–Pb 131 to 147°)", "F12, F13, F14, F15 and F19": "1 Xe at 2.01 to 2.04 Å and 1 Pb at 2.49 to 2.60 Å (Xe–F–Pb 133 to 165°)"}, "lowest_mixture_of_other_formulas": [{"formula": "PF5", "space_group": "P6_3/mmc", "share_of_atoms": 0.462, "formation_energy_eV_per_atom": -2.827, "structure_is_from": "the Materials Project"}, {"formula": "XeF2", "space_group": "I4/mmm", "share_of_atoms": 0.308, "formation_energy_eV_per_atom": -0.699, "structure_is_from": "the Materials Project"}, {"formula": "PbF4", "space_group": "I4_1/amd", "share_of_atoms": 0.192, "formation_energy_eV_per_atom": -2.106, "structure_is_from": "OQMD"}, {"formula": "Xe", "space_group": "P6_3/mmc", "share_of_atoms": 0.038, "formation_energy_eV_per_atom": -0.171, "structure_is_from": "the Materials Project"}], "energy_above_that_mixture_meV_per_atom": -7}, "structure": {"cell": {"a": 12.777, "b": 11.414, "c": 18.087, "beta": 106.41}, "sites": [["Pb", "2a", 0, 0, 0], ["Pb", "4i", 0.381, 0, 0.6404], ["P", "4i", 0.1577, 0, 0.4419], ["P", "4i", 0.2053, 0, 0.8005], ["P", "4i", 0.3388, 0, 0.1937], ["Xe", "2b", 0, 0.5, 0], ["Xe", "4e", 0.25, 0.25, 0], ["Xe", "8j", 0.0681, 0.2216, 0.1993], ["Xe", "8j", 0.1147, 0.2669, 0.6], ["F", "4g", 0, 0.3239, 0], ["F", "4i", 0.0344, 0, 0.3898], ["F", "4i", 0.1025, 0, 0.8351], ["F", "4i", 0.1214, 0, 0.5203], ["F", "4i", 0.2025, 0, 0.3673], ["F", "4i", 0.2257, 0, 0.2154], ["F", "4i", 0.2888, 0, 0.4967], ["F", "4i", 0.2775, 0, 0.1021], ["F", "4i", 0.3119, 0, 0.765], ["F", "4i", 0.4043, 0, 0.2869], ["F", "4i", 0.4565, 0, 0.176], ["F", "8j", 0.0194, 0.3722, 0.4281], ["F", "8j", 0.0435, 0.3048, 0.2907], ["F", "8j", 0.0932, 0.1393, 0.1064], ["F", "8j", 0.1306, 0.1314, 0.9612], ["F", "8j", 0.161, 0.359, 0.8061], ["F", "8j", 0.1498, 0.1003, 0.7402], ["F", "8j", 0.1611, 0.1414, 0.4436], ["F", "8j", 0.2486, 0.1659, 0.6261], ["F", "8j", 0.2338, 0.4007, 0.1386]], "relaxed_in": "r²SCAN+rVV10", "before_relaxation": {"source": "a measured one from the Crystallography Open Database", "space_group": "C2/m", "cell": {"a": 13.01, "b": 11.437, "c": 18.487, "beta": 104.37}, "sites": [["Pb", "2a", 0, 0, 0], ["Pb", "4i", 0.373, 0, 0.6394], ["P", "4i", 0.1707, 0, 0.4376], ["P", "4i", 0.2015, 0, 0.8029], ["P", "4i", 0.3557, 0, 0.1943], ["Xe", "2b", 0, 0.5, 0], ["Xe", "4e", 0.25, 0.25, 0], ["Xe", "8j", 0.0764, 0.2148, 0.2013], ["Xe", "8j", 0.1035, 0.257, 0.6016], ["F", "4g", 0, 0.331, 0], ["F", "4i", 0.062, 0, 0.3768], ["F", "4i", 0.1021, 0, 0.8413], ["F", "4i", 0.1129, 0, 0.5022], ["F", "4i", 0.235, 0, 0.3766], ["F", "4i", 0.2449, 0, 0.2174], ["F", "4i", 0.2839, 0, 0.5014], ["F", "4i", 0.2952, 0, 0.1068], ["F", "4i", 0.3024, 0, 0.7644], ["F", "4i", 0.4176, 0, 0.2815], ["F", "4i", 0.4699, 0, 0.1745], ["F", "8j", 0.0216, 0.3665, 0.4238], ["F", "8j", 0.0665, 0.3011, 0.2922], ["F", "8j", 0.087, 0.1305, 0.1089], ["F", "8j", 0.1346, 0.1329, 0.9694], ["F", "8j", 0.1468, 0.3629, 0.8049], ["F", "8j", 0.1488, 0.096, 0.7488], ["F", "8j", 0.1729, 0.1382, 0.4399], ["F", "8j", 0.2283, 0.1484, 0.6245], ["F", "8j", 0.2396, 0.411, 0.1406]]}}, "measured": ["Measured at 200 K: a = 13.010 Å, b = 11.437 Å, c = 18.487 Å and β = 104.37° (Inorganic Chemistry, 2007; COD 4308197). The relaxed volume is 5.0% smaller. In the measured cell, the relaxed fractional coordinates put the farthest atom 0.48 Å from its measured place. One Xe atom's 2 nearest F in the measured crystal lie at a mean of 1.93 Å, and in the relaxed one the same atoms lie at a mean of 2.01 Å. One P atom's 6 nearest F in the measured crystal lie at a mean of 1.56 Å, and in the relaxed one the same atoms lie at a mean of 1.62 Å. Either the calculation or the measurement may be at fault, since published coordinates are often much less sure than the cell."], "notes_on_the_results": {"notes": ["DFT reaches this structure both by itself and after a learned potential has taken the relaxation's first steps. No distortion of lower symmetry was looked for, except any that an order of spins or orbitals brings, so the crystal may be unstable against one.", "The crystal's relaxation moved far from the starting structure.", "Its volume ends 5% smaller than in the measured structure from which it began. The calculation leaves out thermal and zero-point expansion.", "Through its 8 F, Pb1 shares no corner. Through its 9 F, Pb2 shares corners with 3 P. Through its 6 F, each P shares a corner with 1 Pb. That count leaves out Xe.", "The strongest bonds, judged by their lengths, form layers and separate XeF₂ groups, and the shortest contact between those is F–F at 2.78 Å. That joins two of one kind of part, and not parts of different kinds.", "The formation energy is relative to fcc Pb, black P (measured enthalpies usually start from red P or else from white P, which lies higher), Xe atoms and F₂ molecules.", "The PbF₄ in the mixture lies 33 meV per atom below a measured form, which is in space group I4/mmm (COD 1528583).", "No moments survive from a start with parallel spins.", "The band gap is direct, at Γ. The valence bands are as high at the zone-boundary point k = (0, 0, 0.5), to within 0.01 eV. Here k is in the reciprocal axes of the conventional cell.", "Its band edges weren't searched for again with spin–orbit coupling, so its gap with that may be too wide."]}, "run_times": {"relaxation_and_ground_state": ["The learned potential PET-MAD, first guess at the structure, which DFT may not use (78 atoms): 32 s on 4 vCPUs (Intel Xeon).", "r²SCAN+rVV10 single point, 3 runs (78 atoms, 9 k-points): from 44 s to 86 s (spin-polarised) on 4 vCPUs, summing to 3.0 min.", "r²SCAN+rVV10 relaxation, 3 runs (78 atoms): from 31 s (9 k-points, 8 steps) to 65 s (9 k-points, 11 steps) on 16 vCPUs, summing to 2.4 min.", "r²SCAN+rVV10 single point with band energies, 2 runs (78 atoms, 9 k-points): 69 s (bands at 11 k-points) and 87 s (bands at 32 k-points) on 16 vCPUs (Intel Xeon).", "r²SCAN+rVV10+SOC single point with band energies (78 atoms, 9 k-points, bands at 11 k-points): 66 s on 16 vCPUs (AMD EPYC).", "Together these used 1.9 vCPU-hours."]}}